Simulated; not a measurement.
{"material": "amorphous Ge₂₀Se₇₃S₇", "family": "infrared chalcogenide glasses", "design": {"base": "Se", "second": "Ge", "second_percent": 20, "third": "S", "third_percent": 7, "fourth": null, "fourth_percent": 0}, "nominal_atomic_percent": {"Ge": 20.0, "S": 7.0, "Se": 73.0}, "method": "A learned potential (a NEP) cooled 6 melts of about 100 atoms (starting temperature 1200 K) at 0.7 K/ps, under 0.3 GPa, and another, PET-MAD, annealed them. r²SCAN+rVV10 then relaxed each glass's atoms and volume at 0 K. The melts were cooled under a load, which was chosen to bring six trial glasses near their measured densities. So fast a quench leaves more disorder than a real glass has, and the composition may really crystallise or unmix. VASP then calculated the cells in r²SCAN+rVV10 at one k-point, without spin. A cell counts as relaxed if no force is over 0.15 eV/Å. A learned potential proposes how the ions follow a strain or a field, and directions in which it slides are pinned. That can leave one cell's modulus a fifth too high. The moduli are Voigt's averages, an upper bound. Neighbours are counted within 0.4 Å of the sum of their covalent radii but not across four-membered rings, and their means are over the atoms. The mean bond length averages each kind of bond's median. The formation energy is from the elements' crystals and molecules, whose runs had their own cutoff and k-meshes, with no correction. The electrons' responses are plain r²SCAN's. The spectrum is of independent electrons on a finer mesh, with the empty bands raised by HSE06's shift. Tauc's line is fitted where α is 100,000 to 400,000 per cm. The index is at 1550 nm, from that spectrum alone. The index leaves out the defects' absorption, below the Tauc gap or under 0.25 eV in r²SCAN. A nearly gapless cell's index can be a fifth from the others'.", "check_against_measurements": {"summary": "Against measurements on chalcogenide films and glasses, this method's mean error, and its root-mean-square error in a change, were: density 3% low and 4% (32 cases, and 1 with no value); Young's modulus 14% low and 20% (32 cases); index 7% high and 11% (18 cases); dielectric constant κ 4% high and 24% (8 cases, and 2 with no value); Tauc gap 22% low and 29% (27 cases). Over amorphous materials of all sorts, they were 1% high and 2% for 50 bond lengths, and 1% high and 13% for 53 coordination numbers. Between like materials the Tauc gap did no better than predicting no change. There were too few cases to judge dielectric constant κ. No formation energy or thermal conductivity was compared.", "properties": {"density": {"bar": "met", "least_change_taken_as_resolved": "10%"}, "Young's modulus": {"bar": "missed, with an error in a change of 20%, against a bar of 13% and 44% for predicting no change", "least_change_taken_as_resolved": "22%"}, "refractive index": {"bar": "missed, with an error in a change of 11%, against a bar of 3.5% and 22% for predicting no change", "least_change_taken_as_resolved": "13%"}, "mean bond length": {"bar": "missed, with an error in a change of 2.7% among films, against a bar of 2% and 22% for predicting no change", "least_change_taken_as_resolved": "4%"}, "mean coordination number": {"bar": "missed, with an error in a change of 13% (15% among films), against a bar of 10% and 69% for predicting no change", "least_change_taken_as_resolved": "17%"}}, "failed": {"Tauc gap, between like materials": "an error in a change of 29%, against a bar of 9% and 24% for predicting no change"}}, "remarks": ["Tauc's line is fitted to the cells' mean r²SCAN spectrum of independent electrons, raised by that much, where α is 100,000 to 400,000 cm⁻¹."], "density_g_per_cm3": {"mean": 3.972, "standard_error": 0.032, "cells": 6}, "youngs_modulus_gpa": {"mean": 12.233, "standard_error": 0.503, "cells": 6}, "refractive_index": {"mean": 2.4, "standard_error": 0.026, "cells": 4}, "static_dielectric_constant": {"mean": 7.191, "standard_error": 0.186, "cells": 4}, "tauc_gap_ev": {"mean": 1.753, "standard_error": 0.041, "cells": 4}, "mean_coordination": {"mean": 2.4, "standard_error": 0.0, "cells": 6}, "mean_bond_length_angstrom": {"mean": 2.355, "standard_error": 0.001, "cells": 6}, "formation_energy_ev_per_atom": {"mean": -0.104, "standard_error": 0.002, "cells": 6}, "reuss_lower_bound_on_youngs_modulus_gpa": 9.914, "neighbours": {"Ge": {"S": {"number": 0.517, "median_distance_angstrom": 2.247}, "Se": {"number": 3.483, "median_distance_angstrom": 2.381}}, "S": {"Ge": {"number": 1.476, "median_distance_angstrom": 2.247}, "S": {"number": 0.048, "median_distance_angstrom": 2.045}, "Se": {"number": 0.476, "median_distance_angstrom": 2.205}}, "Se": {"Ge": {"number": 0.954, "median_distance_angstrom": 2.381}, "S": {"number": 0.046, "median_distance_angstrom": 2.205}, "Se": {"number": 1.0, "median_distance_angstrom": 2.352}}}, "spectrum": {"note": "Near and below the gap it includes the defect states that so fast a quench leaves.", "photon_energy_ev": [0.8, 1.3, 1.8, 2.3, 2.8, 3.3, 3.8, 4.3, 4.8], "epsilon_2": [0.0, 0.0, 0.058, 0.947, 3.341, 4.959, 5.831, 5.662, 5.306]}, "notes_on_the_results": {"remarks": ["HSE06's highest filled and lowest empty levels at Γ, which may be a defect's, lie 2.13, 2.20, 1.71, 1.89 eV apart in the cells. It puts the six levels on each side of the gap 0.65 eV further apart, on average, than r²SCAN does.", "The cells' own indices are 2.334, 2.382, 2.432, 2.449, and those cells' mean density is 3.964 g/cm³."]}, "run_times": ["melt and quench on a learned NEP in LAMMPS, and an anneal on PET-MAD-S 1.6, 6 runs (100 atoms): 1,062 to 1,109 s each on 4 vCPUs (AMD EPYC).", "r²SCAN+rVV10 relaxation in VASP, 6 runs (100 atoms): 671 to 1,289 s each on 16 vCPUs (AMD EPYC, Intel Xeon).", "r²SCAN response to a field in VASP, 4 runs (100 atoms): 1,741 to 2,707 s each on 16 vCPUs (AMD EPYC).", "r²SCAN+rVV10 force constants in VASP, 4 runs (100 atoms): 553 to 916 s each on 16 vCPUs (AMD EPYC, Intel Xeon).", "r²SCAN+rVV10 elastic constants in VASP, 6 runs (100 atoms): 921 to 1,697 s each on 16 vCPUs (AMD EPYC, Intel Xeon).", "HSE06 levels in VASP, 4 runs (100 atoms): 236 to 275 s each on 16 vCPUs (AMD EPYC, Intel Xeon).", "r²SCAN optical spectrum in VASP, 4 runs (100 atoms): 557 to 936 s each on 16 vCPUs (AMD EPYC)."]}